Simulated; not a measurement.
{"formula": "K2GaTiCl6", "space_group": "P-1", "property": "refractive index and optical absorption", "method": {"name": "r²SCAN+U+rVV10 by independent particles, moved to HSE06's gap, without excitons, local fields, phonons or spin–orbit coupling", "program": "dft", "known_error": "We have no test on magnets, and in our tests on 54 other crystals with direct gaps over 1.2 eV, it missed the refractive index measured below the gap by 3% on average."}, "notes": ["In a magnet one shift for all transitions is crude, and those within an ion's own shell, which colour many such crystals, are missing.", "The onsets share the error of HSE06's gap. In our tests on 44 magnetic insulators of 3d metals, HSE06 missed the measured gap, mostly an edge of absorption, by 0.7 eV on average, and was usually too wide.", "The remaining notes are on the crystal's structure and ground state.", "In our tests on five chlorides and bromides, the gap in r²SCAN with a U was up to 1.5 eV too narrow.", "r²SCAN+U+rVV10 can choose the wrong magnetic order, or give one to a crystal that really has none.", "A U can give moments to a compound with one d electron that really has none, as it does the metal SrVO₃, and VO₂, whose ions really pair.", "With a U, an order of the d orbitals can distort a crystal far more than it really does."], "caution": "The crystal's structure or ground state is in some doubt; see the notes after the results.", "structure": {"cell": {"a": 6.867, "b": 7.079, "c": 7.376, "alpha": 62.87, "beta": 62.95, "gamma": 63.49}, "sites": [["K", "2i", 0.2594, 0.2284, 0.2679], ["Ga", "1a", 0, 0, 0], ["Ti", "1h", 0.5, 0.5, 0.5], ["Cl", "2i", 0.1774, 0.3585, 0.6722], ["Cl", "2i", 0.2721, 0.7951, 0.6697], ["Cl", "2i", 0.3685, 0.7489, 0.1868]], "relaxed_in": "r²SCAN+U+rVV10 (U = 1.4 eV on Ti)", "starting_structure": "a calculated one from the Alexandria database"}, "values": {"refractive_index_at_long_wavelengths": 1.86, "electronic_permittivity": 3.45, "refractive_index_at_589_nm": 1.93, "refractive_index_at_589_nm_by_polarisation": {"at 14° from b": 1.91, "nearly perpendicular to the bc plane": 1.94, "at 39° from c": 1.95}, "birefringence_at_long_wavelengths": 0.03, "birefringence_at_589_nm": 0.038, "abbe_number": 13, "onset_of_direct_absorption_at_1_per_μm_eV": 3.14, "onset_above_band_gap_eV": 0.4, "onset_of_direct_absorption_at_10_per_μm_eV": 3.27, "direct_absorption_at_589_nm_per_μm": 0, "efficiency_of_an_ideal_solar_cell_0.5_μm_thick_by_direct_absorption_percent": 3.7}, "ground_state": {"method": "r²SCAN+U+rVV10", "program": "dft", "energy_above_hull_meV_per_atom": 70, "magnetic_order": "antiferromagnetic", "kind_of_order_is_decided_in_this_method": false}, "notes_on_the_results": {"notes": ["Every transition is moved up by 0.96 eV, which makes the least direct gap 2.81 eV, as in HSE06. The band gap in HSE06 is 2.74 eV, and without phonons nothing is absorbed between the two.", "The transition across r²SCAN+U+rVV10's least direct gap is forbidden or nearly so: its Kane energy 2|p|²/m is under 0.01 eV. The first transition at that point whose mean Kane energy is 1 eV or more lies 1.70 eV higher.", "Direct absorption that is under 1 per μm, but can still matter in a thick piece, begins at the least direct gap of 2.81 eV.", "Some polarisation reaches 1 per μm at 2.88 eV, and at 3.19 eV all of them do, a spread of 0.31 eV. The first polarisation lies at 9° from c and the last at 57° from c, 66° apart. In between, the strongest absorption falls back to 0.04 per μm, at 3.07 eV.", "Up to 10 eV, the mean ε₂, smoothed by 0.1 eV, has 5 peaks, of which the lowest in energy and the most prominent are 1.5 at 3.4 eV, 2.9 at 4.9 eV, 3.0 at 6.6 eV and 2.8 at 8.0 eV.", "Sunlight (AM1.5G) offers 3.6 mA/cm² above the band gap of 2.74 eV, of which a film 500 nm thick on a mirror, with no reflection at its front, absorbs 1.6 by direct transitions. With only the radiative loss of a perfect absorber with that gap, a film's efficiency would be 3.7%.", "The remaining notes are on the crystal's structure and ground state.", "The crystal's relaxation began in space group R-3 with 10 atoms in the primitive cell, and didn't keep that symmetry.", "The magnetic order is undecided, since the lowest states are too close to rank with confidence.", "The gap depends on the order: in r²SCAN+U+rVV10 and on the same k-points, another state, with a net moment of 1.0 μB per formula unit, has a gap that is 0.13 eV narrower."]}, "run_times": {"this_property": ["HSE06 single point with band energies (20 atoms, 18 k-points, bands at 7 k-points, spin-polarised): 2.0 min on 32 vCPUs (Intel Xeon).", "r²SCAN+U+rVV10 single point with independent-particle optics (20 atoms, 72 k-points, 192 bands, k·p interpolation between the k-points, spin-polarised): 3.0 min on 16 vCPUs (Intel Xeon).", "r²SCAN+U+rVV10 single point with independent-particle optics (20 atoms, 72 k-points, 1 k-point for the optics, 46 empty bands, spin-polarised): 79 s on 16 vCPUs (Intel Xeon).", "Together these used 2.2 vCPU-hours."]}}